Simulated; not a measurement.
{"formula": "LiBr", "space_group": "Fm-3m", "property": "the elastic constants, and the bulk, shear and Young's moduli", "method": {"name": "small strains, starting from the crystal as relaxed in vdW-DF3-opt2", "program": "VASP 6.6.1", "run_in": "vdW-DF3-opt2", "as_run": ["VASP strained the relaxed crystal, in vdW-DF3-opt2."], "in_general": "The cell is strained slightly along each independent direction, its atoms are relaxed, and the elastic constants are read from the stresses, in the ground state's own method and magnetic order. The moduli are Hill's means for a dense polycrystal at 0 K. They say how a perfect crystal gives at first, and nothing of when it yields or breaks. Our DFT code, VASP or ABINIT gives the forces and stresses, and our own scripts fit the constants to them. Outside our DFT code they also relax the atoms, and they correct VASP's stress for its cutoff."}, "notes": ["VASP strained the relaxed crystal, in vdW-DF3-opt2."], "structure": {"cell": {"a": 5.431}, "sites": [["Li", "4a", 0, 0, 0], ["Br", "4b", 0.5, 0.5, 0.5]], "relaxed_in": "vdW-DF3-opt2", "starting_structure": "a measured one from the Crystallography Open Database"}, "values": {"bulk_modulus_in_GPa": 29, "shear_modulus_in_GPa": 20, "Young's_modulus_in_GPa": 48}, "notes_on_the_results": {"notes": ["Elastic constants in GPa (atoms relaxed under strains of about 1%): C₁₁ = 52.6, C₁₂ = 17.2, C₄₄ = 20.9.", "A polycrystal, by Hill's mean: bulk modulus 29.0 GPa, shear modulus 19.5 GPa, Young's modulus 47.9 GPa, Poisson's ratio 0.23."]}, "run_times": {"this_calculation": ["The learned potential PET-OMat, finite-difference Hessian to precondition DFT's relaxation, 2 runs (2 atoms): 1 s each on 4 vCPUs (AMD EPYC).", "VASP, vdW-DF3-opt2 relaxation in a fixed cell for the elastic constants, 2 runs (2 atoms, 432 k-points, 1 step): 12 to 38 s each on 16 vCPUs (AMD EPYC).", "Together these used 13 vCPU-minutes."]}}